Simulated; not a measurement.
{"formula": "NbCuZn", "space_group": "I4mm", "property": "relaxed structure and formation energy", "method": {"name": "r²SCAN", "program": "dft", "known_error": "On alloys and other crystals with few anions or none in our tests, it missed measured formation enthalpies by 0.05 eV per atom and volumes by 1.5% on average. Its competing phases and elements may have used any of our builds. Put on one zero, their energies agreed within 0.13 meV per atom in nine of ten, but about one magnetic run in fifty ended in another state."}, "notes": ["A learned potential took the relaxation's first steps, and DFT finished it. No distortion of lower symmetry was looked for, except any that an order of spins or orbitals brings, so the crystal may be unstable against one.", "The hull is built from a list of measured and predicted phases of these elements, in the same method. Most of those were relaxed by a learned potential and then loosely by DFT, which in a few left the potential's cell as it was.", "In our tests the cohesive energies of 22 transition metals missed by 0.4 eV per atom on average, and a compound carries its elements' errors in proportion.", "The states at the Fermi level are averaged over about 0.1 eV.", "The formation energy is relative to bcc Nb, fcc Cu and hcp Zn.", "Our list of phases has no other structure of this formula, so none was compared."], "structure": {"cell": {"a": 2.806, "c": 10.944}, "sites": [["Nb", "2a", 0, 0, 0], ["Cu", "2a", 0, 0, 0.3245], ["Zn", "2a", 0, 0, 0.6823]], "relaxed_in": "r²SCAN", "before_relaxation": {"source": "a calculated one from the Alexandria database", "space_group": "I4mm", "cell": {"a": 2.836, "c": 11.071}, "sites": [["Nb", "2a", 0, 0, 0], ["Cu", "2a", 0, 0, 0.3254], ["Zn", "2a", 0, 0, 0.6804]]}}, "values": {"formation_energy_eV_per_atom": -0.07, "energy_above_hull_meV_per_atom": 59, "cohesive_energy_eV_per_atom": 4.0, "band_gap_eV": 0.0, "states_at_fermi_level_per_eV_per_atom": 0.5, "unenhanced_sommerfeld_coefficient_mJ_per_K2_per_mol_of_atoms": 1.17, "density_g_per_cm3": 8.55, "volume_Å3_per_atom": 14.36, "magnetic_order": "none", "dimensions_of_bonding": 3, "is_polar": true, "nearest_neighbours_Å": {"Cu–Zn": 2.52, "Nb–Cu": 2.76}, "neighbours": {"Nb": "4 Cu at 2.76 Å, 4 Nb at 2.81 Å and 4 Zn at 2.81 Å [cuboctahedron]", "Cu": "4 Zn at 2.52 Å, 4 Nb at 2.76 Å and 4 Cu at 2.81 Å [cuboctahedron]", "Zn": "4 Cu at 2.52 Å, 4 Zn at 2.81 Å and 4 Nb at 2.81 Å [cuboctahedron]"}, "lowest_mixture_of_other_formulas": [{"formula": "Nb6Zn7", "space_group": "R-3m", "share_of_atoms": 0.619, "formation_energy_eV_per_atom": -0.204, "structure_is_from": "the Materials Project"}, {"formula": "Cu", "share_of_atoms": 0.238}, {"formula": "NbCu2", "space_group": "P6/mmm", "share_of_atoms": 0.143, "formation_energy_eV_per_atom": -0.02, "structure_is_by_analogy": true}], "energy_above_that_mixture_meV_per_atom": 59}, "notes_on_the_results": {"notes": ["No lower state came from starting with parallel or opposed spins."]}, "run_times": {"relaxation_and_ground_state": ["The learned potential PET-MAD, first guess at the structure, which DFT may not use (3 atoms): 10 s on 4 vCPUs (AMD EPYC).", "r²SCAN single point, 8 runs: from 4 s (3 atoms, 243 k-points, spin-polarised) to 22 s (6 atoms, 400 k-points, spin-polarised, light settings) on 4 vCPUs (AMD EPYC), summing to 90 s.", "r²SCAN relaxation (3 atoms, 1,125 k-points, 4 steps): 9 s on 4 vCPUs (AMD EPYC).", "r²SCAN relaxation (3 atoms, 5,400 k-points, 7 steps): 15 s on 16 vCPUs (AMD EPYC).", "r²SCAN single point with band energies (3 atoms, 1,125 k-points, bands at 387 k-points): 13 s on 4 vCPUs (AMD EPYC).", "Together these used 12 vCPU-minutes."]}}